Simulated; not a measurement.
{"formula": "Ba3BiRu2O9", "space_group": "C2/c", "property": "refractive index and optical absorption", "method": {"name": "r²SCAN by independent particles, moved to HSE06's gap, without excitons, local fields, phonons or spin–orbit coupling", "program": "dft", "known_error": "We have no test on magnets, and in our tests on 54 other crystals with direct gaps over 1.2 eV, it missed the refractive index measured below the gap by 3% on average."}, "notes": ["Spin–orbit coupling, which is left out, may change the gap and this spectrum.", "The onsets share the error of HSE06's gap. In our one test on a magnet of a 4d or 5d metal HSE06's gap was about 2 eV wider than the measured one, and in 44 magnetic insulators of 3d metals it missed by 0.7 eV on average.", "Coordinates of k are in the reciprocal axes of the conventional cell.", "The remaining notes are on the crystal's structure and ground state.", "The magnetic orders were compared without spin–orbit coupling, which is strong on Ru, and can change which is lowest.", "r²SCAN can choose the wrong magnetic order, or give one to a crystal that really has none."], "caution": "Some of these results are doubtful; see the notes after them.", "values": {"refractive_index_at_long_wavelengths": 2.54, "electronic_permittivity": 6.48, "refractive_index_at_589_nm": 2.59, "refractive_index_at_589_nm_by_polarisation": {"along b": 2.38, "nearly perpendicular to the bc plane": 2.42, "at 7° from c": 2.93}, "birefringence_at_long_wavelengths": 0.29, "birefringence_at_589_nm": 0.554, "abbe_number": null, "onset_of_direct_absorption_at_1_per_μm_eV": 1.81, "onset_above_band_gap_eV": 0.05, "onset_of_direct_absorption_at_10_per_μm_eV": 1.95, "direct_absorption_at_589_nm_per_μm": 5.9, "efficiency_of_an_ideal_solar_cell_0.5_μm_thick_by_direct_absorption_percent": 24.4}, "structure": {"cell": {"a": 5.962, "b": 10.307, "c": 14.76, "beta": 90.95}, "sites": [["Ba", "4e", 0, 0.002, 0.25], ["Ba", "8f", 0.0045, 0.334, 0.6016], ["Bi", "4a", 0, 0, 0], ["Ru", "8f", 0.0106, 0.3332, 0.1635], ["O", "4e", 0, 0.4891, 0.25], ["O", "8f", 0.0276, 0.1742, 0.0945], ["O", "8f", 0.2079, 0.4101, 0.4188], ["O", "8f", 0.2323, 0.2569, 0.2572], ["O", "8f", 0.2393, 0.0903, 0.8993]], "relaxed_in": "r²SCAN", "starting_structure": "a measured one from the Crystallography Open Database"}, "ground_state": {"method": "r²SCAN", "program": "dft", "energy_above_hull_meV_per_atom": 6, "magnetic_order": "antiferromagnetic"}, "notes_on_the_results": {"notes": ["Every transition is moved up by 0.95 eV, which makes the least direct gap 1.79 eV, as in HSE06. The band gap in HSE06 is 1.76 eV, and without phonons nothing is absorbed between the two.", "The transition across r²SCAN's least direct gap, at the zone-boundary point k = (0.5, 0.5, −0.5), is forbidden or nearly so: its Kane energy 2|p|²/m is under 0.01 eV. No transition at that point up to 3.0 eV higher has a mean Kane energy of 1 eV.", "The polarisations' onsets lie close together: their spread, from where one reaches 1 per μm to where all do, is 0.03 eV.", "Up to 9 eV, the mean ε₂, smoothed, has 5 peaks, of which the lowest in energy and the most prominent are 2.0 at 2.0 eV, 6.3 at 2.6 eV, 8.0 at 4.6 eV and 6.6 at 5.9 eV.", "Light of 589 nm lies above the direct gap, so the index there is the real part of a complex one, which we haven't tested and which can change fast with the wavelength. The mean index rises by 0.0710 from 656 to 486 nm, for an Abbe number of 22.4, which doesn't count, since the crystal absorbs at or near those wavelengths.", "Sunlight (AM1.5G) offers 20.8 mA/cm² above the band gap of 1.76 eV, of which a film 500 nm thick on a mirror, with no reflection at its front, absorbs 18.2. With only the radiative loss of a perfect absorber with that gap, a film's efficiency would be 24.4%. That is as uncertain as the absorption near the edge.", "The shift exceeds the gap that it corrects, so the strength of the absorption near the edge is uncertain. Where that absorption is strong, the index is uncertain too, even at long wavelengths. In a magnet one shift for all transitions is crude, and those within an ion's own shell, which colour many such crystals, are missing. With Bi, spin–orbit coupling could lower the edge by anything from almost nothing to about 1.2 eV, depending on which states form it. If p, d or f levels of Bi form a band edge, spin–orbit coupling mixes them, which can brighten a weak or forbidden transition, though not one that parity forbids.", "The remaining notes are on the crystal's structure and ground state.", "The ground state's band edges weren't searched for again with spin–orbit coupling, so its gap with that may be too wide.", "Without a U, the gap in r²SCAN of a compound with moments on an open d shell can be several times too narrow."]}, "run_times": {"this_property": ["HSE06 single point with band energies (30 atoms, 24 k-points, bands at 6 k-points, spin-polarised): 3.6 min on 16 vCPUs (AMD EPYC).", "r²SCAN single point with independent-particle optics, 2 runs (30 atoms, 96 k-points, spin-polarised): 1.9 min (1 k-point for the optics, 89 empty bands) and 58 min (145 empty bands) on 16 vCPUs (AMD EPYC).", "Together these used 17 vCPU-hours."]}}